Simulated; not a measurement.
{"formula": "CuIrF6", "space_group": "C2/c", "property": "Mössbauer parameters", "of": {"nucleus": "193Ir"}, "method": {"name": "r²SCAN", "program": "dft", "known_error": "These runs use the DFT code's usual PAW data, as the ground state did."}, "notes": ["The hyperfine field rests on the calculated magnetic order, leaves out its orbital and dipolar parts, which can be as large, and isn't given as a value. It has hardly been tested at this nucleus, and may be several times off.", "Spin–orbit coupling is left out, which can move the gradients at and beside Ir. In our tests it moved some heavy elements' by next to nothing, and Bi's in Bi₂Se₃ by over half.", "The gradients are those of the magnetic state, whose order, uneven filling of the orbitals or slight distortion can give a site a gradient or an asymmetry that the structure's symmetry forbids.", "The gradient at Ir depends on how its open d shell is filled, which spin–orbit coupling, left out here, can change. In our tests on four salts of Fe with nearly degenerate d orbitals, the splittings were mostly 1.6 to 3 times too large.", "The remaining notes are on the crystal's structure and ground state.", "The magnetic orders were compared without spin–orbit coupling, which is strong on Ir, and can change which is lowest.", "r²SCAN+U can choose the wrong magnetic order, or give one to a crystal that really has none.", "Where Cu is beyond divalent, the gap and the moments can be false: r²SCAN with a U gave both to LaCuO₃, whose films are paramagnetic metals (Wang et al., arXiv:2504.07369, 2025).", "With a U, an order of the d orbitals can distort a crystal far more than it really does."], "caution": "The crystal's structure or ground state is in some doubt; see the notes after the results.", "values": {"sites": {"Ir": {"isomer_shift_mm_per_s": -1.79, "quadrupole_splitting_mm_per_s": -4.83, "Vzz_1e21_V_per_m2": -31.1, "asymmetry": 0.19, "Vzz_axis": "towards a neighbouring F", "contact_hyperfine_field_T": null}}}, "structure": {"cell": {"a": 4.87, "b": 8.566, "c": 9.327, "beta": 93.63}, "sites": [["Cu", "4e", 0, 0.3413, 0.25], ["Ir", "4a", 0, 0, 0], ["F", "8f", 0.1589, 0.1578, 0.1263], ["F", "8f", 0.178, 0.1633, 0.6252], ["F", "8f", 0.1859, 0.493, 0.1147]], "relaxed_in": "r²SCAN+U (U = 3 eV on Cu)", "starting_structure": "a calculated one from the Alexandria database"}, "ground_state": {"method": "r²SCAN+U", "program": "dft", "energy_above_hull_meV_per_atom": 0, "magnetic_order": "antiferromagnetic"}, "notes_on_the_results": {"notes": ["The parameters are for atoms at rest. Velocities are for the γ ray of 73 keV. They are calculated without the U, on the structure and in the magnetic order that r²SCAN+U gave. The splitting has the sign of eQVzz, for the ground level's tabulated quadrupole moment Q of +751 mb (Stone, IAEA, INDC(NDS)-0833, 2021).", "At Ir the calculation gives a contact hyperfine field of size 44.3 T.", "By Löwdin's projections in the DFT code, Ir's d orbitals hold 6.68 electrons, and dxy + dx²−y² − (dxz + dyz)/2 − dz² is −0.58, with z along the axis of Vzz. These counts move charge from anions to cations, so they compare only between sites with like neighbours, and to about 0.03 electron. A positive imbalance makes Vzz more positive, but uneven p orbitals, which aren't counted, often outweigh it.", "The isomer shift is against Ir metal, from the density at the nucleus by a straight line that is fitted to the measured shifts of 7 sites. So few sites make the known error itself unsure, and five of them are complex ions, which we calculated in salts of our own choice.", "The remaining notes are on the crystal's structure and ground state.", "The crystal's relaxation began in space group P-31c with 16 atoms in the primitive cell, and didn't keep that symmetry.", "The electrons with a U may settle in several states, and this is the lowest that a search found in this cell.", "The crystal has moments on Ir, which has no U, and in our tests on such compounds the gap in r²SCAN+U was typically a third of HSE06's.", "We don't give the band gap with spin–orbit coupling, which is in doubt."]}, "run_times": {"this_property": ["r²SCAN single point with electric field gradients (32 atoms, 96 k-points, spin-polarised): 2.4 min on 16 vCPUs (Intel Xeon).", "r²SCAN single point, 3 runs (32 atoms, spin-polarised): from 32 s (24 k-points) to 84 s (96 k-points) on 16 vCPUs (AMD EPYC), summing to 3.2 min.", "Together these used 90 vCPU-minutes."]}}